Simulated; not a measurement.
{"material": "amorphous SiO₂/largely crystalline HfO₂ with an oxide layer of 50% Ba and 50% Ca", "family": "dipole layers between amorphous silica and largely crystalline hafnia", "design": {"dopant": "Ca", "codopant": "Ba", "share": 50}, "added_cations_1e14_per_cm2": {"Ba": 3.63, "Ca": 3.63}, "method": "Learned potentials made this structure. NEP89 quenched the two films, and PET-MAD relaxed them, and then, with every mass set to 25 u, melted the middle of the stack at 5000 K, held it at 3200 K for 4.5 ps, cooled it to 1400 K in 9 ps and then to 100 K, and relaxed it. r²SCAN at 500 eV (PAW, Γ point, dipole correction) then relaxed it for up to 12 steps, towards 0.12 eV/Å. Atoms tagged 0 stayed where the potentials put them, and those tagged 2 moved as one body. The undoped stacks' and crystalline oxides' values were calculated beforehand in the DFT code, with the same PAW files. A threshold shift is the vacuum step of a blank, which is the same stack with a layer of HfO₂, less this stack's.", "check_against_measurements": "This method missed its check: for six elements, differences between mean shifts were 0.32 V off, where 0.25 was allowed and predicting no change gives 0.44. That supports a large change's direction, and not its size. The other quantities are unchecked. No measured shift was compared for Ba. No measured shift was compared for Ca.", "limits": "There is no silicon channel, gate metal or fixed charge, and the layer was put at the interface by hand. The potentials have no explicit long-range electrostatics. PET-MAD's energies favour large dipoles more than r²SCAN's do, so it probably exaggerates differences between layers. The slab's free faces can set its gap. The melt's height is fixed by an assumed volume for each oxide, which the added thickness mostly repeats.", "note": "This is one small glass. Its step scatters from glass to glass by 0.6 to 1.2 V, depending on the layer, so only the mean of many is a prediction. A state's shares are as the DFT code divides it among the atoms, and another division would give other shares.", "zero_of_the_shifts": "The blank only adds HfO₂ to HfO₂, which should shift nothing, yet its vacuum step lies 0.26 ± 0.05 V from that of the stack with no layer, for an unknown cause. So the zero of these shifts is unsure by about that much, and those from the blank were mostly more negative than the measured ones.", "threshold_shift_of_all_cells_V": {"mean": -1.093, "standard_error": 0.077, "cells": 128, "mean_from_the_stack_with_no_layer": -0.828}, "r2SCAN": {"vacuum_step_hafnia_less_silica_eV": -1.563, "slab_gap_eV": 3.823, "highest_filled_state_shares": {"Si": 0.03, "O": 0.94, "Hf": 0.03, "Ba": 0.0, "Ca": 0.0}, "lowest_empty_state_shares": {"Si": 0.0, "O": 0.4, "Hf": 0.6, "Ba": 0.0, "Ca": 0.0}, "threshold_shift_V": -0.354, "largest_force_left_eV_per_angstrom": 0.067, "dopants": {"Ba": {"effective_coordination_number": 5.85, "oxygen_bond_angstrom": 2.765, "share_of_its_oxygens_on_Si": 0.84, "share_of_its_oxygens_on_Hf": 0.21}, "Ca": {"effective_coordination_number": 5.2, "oxygen_bond_angstrom": 2.359, "share_of_its_oxygens_on_Si": 0.81, "share_of_its_oxygens_on_Hf": 0.33}}, "Si_O_Si_bridges": 39, "oxygens_on_one_Si": 18, "O_O_bonds": 0}, "structure_from_the_learned_potentials": {"cell_angstrom": [10.5, 10.5, 29.0], "elements": "Si Si O O Si O Si O O O O O Si O O O Si O O O O Si O O Si O O O O O Si O O O O O O Si O O Si O O O Si O O O O O O Si O Si O O O Si O Si Si O Si Si Si Si Si O Si O Si O O O O Hf O Hf O O Hf O O Hf Hf Hf O Hf Hf O Hf O O O O O O O O Hf Hf O O O Hf Hf O Hf O O O O O Hf O O Hf Hf O O O Hf O O O O O Hf O O O Hf Hf O O O O Hf Hf Hf O O O O Ba Ca O O O Ca O O O Ba Ba O Ba O Ca Ca", "tags": "1110110010101001010011110011100110001110111001110010000001111010000001102221222211111211211112222121222122122211211222111121112111222122112121211111111111111111", "positions_angstrom": [[8.437, 7.707, 11.316], [6.836, 8.933, 16.425], [9.443, 7.613, 10.008], [8.092, 8.083, 7.704], [0.236, 3.07, 9.004], [7.536, 9.053, 11.179], [3.524, 4.917, 7.729], [3.116, 3.634, 6.784], [3.038, 0.632, 10.697], [4.098, 6.416, 5.237], [4.217, 6.14, 11.278], [0.769, 2.7, 5.808], [2.198, 0.031, 12.024], [2.774, 8.664, 6.207], [2.64, 6.227, 7.37], [7.678, 1.656, 9.605], [5.498, 5.743, 5.869], [0.755, 4.332, 9.8], [1.29, 6.825, 5.281], [4.812, 10.078, 5.801], [5.11, 9.637, 10.438], [4.705, 6.592, 12.793], [9.397, 2.398, 17.918], [5.096, 1.593, 9.237], [6.309, 0.128, 5.995], [5.06, 5.32, 7.376], [5.636, 7.973, 12.591], [5.598, 5.505, 13.555], [3.509, 4.553, 9.305], [6.863, 2.955, 7.438], [2.055, 2.389, 6.764], [6.036, 4.575, 10.0], [3.078, 10.453, 13.454], [10.346, 6.828, 7.622], [1.585, 2.335, 8.322], [8.13, 5.674, 8.716], [10.188, 2.02, 10.154], [8.666, 2.276, 10.742], [4.157, 3.526, 11.607], [6.619, 6.899, 5.813], [2.205, 1.268, 14.19], [1.462, 1.434, 12.629], [7.513, 6.354, 11.183], [3.594, 10.123, 8.236], [2.75, 7.057, 5.976], [3.456, 7.117, 13.661], [0.865, 5.333, 14.08], [8.35, 1.708, 12.162], [6.418, 1.572, 5.236], [9.166, 7.465, 5.381], [1.133, 0.694, 15.225], [3.431, 10.082, 6.63], [10.021, 4.987, 5.871], [7.791, 7.989, 6.096], [2.642, 0.963, 6.266], [6.151, 4.342, 5.262], [6.517, 0.387, 7.58], [10.334, 5.38, 15.3], [9.169, 7.655, 12.72], [4.242, 0.237, 9.611], [4.536, 4.681, 10.59], [9.66, 3.036, 7.791], [7.544, 5.109, 10.134], [9.029, 7.041, 8.543], [10.364, 6.546, 6.011], [6.956, 3.012, 5.805], [6.589, 1.735, 8.466], [8.534, 3.008, 5.409], [9.867, 3.431, 6.216], [5.69, 7.733, 16.149], [6.046, 9.37, 11.76], [7.341, 9.453, 5.543], [5.992, 7.4, 23.758], [8.384, 9.148, 21.751], [3.184, 0.399, 23.705], [5.677, 3.896, 18.375], [5.662, 2.149, 21.947], [9.801, 0.395, 22.236], [5.991, 0.4, 23.758], [3.134, 9.15, 21.748], [0.125, 7.151, 18.066], [7.954, 8.77, 15.33], [4.292, 4.007, 20.043], [2.88, 2.147, 19.544], [8.334, 3.432, 16.296], [7.135, 9.148, 23.335], [1.778, 3.902, 19.979], [8.231, 2.055, 19.577], [4.55, 7.399, 22.231], [4.181, 5.602, 17.911], [2.981, 9.226, 19.678], [6.862, 2.141, 17.992], [4.309, 9.195, 18.159], [5.662, 5.648, 21.946], [3.134, 2.15, 21.749], [0.742, 0.396, 23.761], [3.134, 5.652, 21.749], [3.217, 2.432, 14.537], [8.432, 3.9, 23.71], [8.239, 5.458, 19.744], [1.887, 5.646, 23.336], [5.991, 3.9, 23.76], [0.412, 9.148, 21.948], [7.116, 8.621, 18.054], [7.136, 5.648, 23.336], [1.887, 2.147, 23.336], [9.585, 3.814, 20.113], [7.136, 2.148, 23.336], [0.742, 3.897, 23.764], [3.182, 3.899, 23.704], [6.569, 6.028, 18.894], [4.286, 7.334, 20.047], [8.383, 2.15, 21.752], [5.27, 7.309, 18.167], [1.71, 2.461, 17.915], [3.183, 7.399, 23.707], [9.799, 7.397, 22.236], [4.55, 3.9, 22.232], [4.345, 0.457, 20.098], [1.756, 7.662, 19.29], [4.378, 2.217, 18.129], [2.9, 5.597, 19.592], [0.411, 5.647, 21.949], [8.059, 2.082, 15.055], [9.385, 5.502, 18.147], [9.308, 7.36, 20.008], [0.411, 2.147, 21.951], [5.552, 0.54, 18.295], [7.068, 3.761, 19.861], [1.522, 5.544, 18.06], [0.743, 7.397, 23.761], [1.888, 9.146, 23.335], [9.799, 3.896, 22.237], [6.527, 4.298, 16.619], [8.432, 7.399, 23.711], [8.433, 0.398, 23.709], [9.924, 9.084, 18.042], [8.576, 9.285, 19.526], [4.551, 0.4, 22.233], [0.397, 3.862, 18.387], [5.662, 9.15, 21.945], [9.571, 0.456, 20.09], [8.383, 5.651, 21.751], [5.94, 10.441, 12.923], [6.016, 2.538, 13.395], [0.517, 0.636, 17.434], [5.996, 10.337, 16.396], [0.074, 6.805, 16.11], [8.738, 5.105, 15.008], [7.49, 6.742, 14.22], [0.031, 4.048, 16.281], [1.889, 0.304, 19.303], [8.44, 3.908, 10.701], [3.108, 4.855, 15.375], [1.183, 6.779, 11.964], [7.095, 0.252, 19.594], [9.279, 10.492, 13.748], [1.296, 9.293, 11.764], [4.598, 9.152, 14.459], [2.184, 2.876, 10.909]]}, "structure_after_r2SCAN": {"cell_angstrom": [10.5, 10.5, 29.0], "elements": "Si Si O O Si O Si O O O O O Si O O O Si O O O O Si O O Si O O O O O Si O O O O O O Si O O Si O O O Si O O O O O O Si O Si O O O Si O Si Si O Si Si Si Si Si O Si O Si O O O O Hf O Hf O O Hf O O Hf Hf Hf O Hf Hf O Hf O O O O O O O O Hf Hf O O O Hf Hf O Hf O O O O O Hf O O Hf Hf O O O Hf O O O O O Hf O O O Hf Hf O O O O Hf Hf Hf O O O O Ba Ca O O O Ca O O O Ba Ba O Ba O Ca Ca", "tags": "1110110010101001010011110011100110001110111001110010000001111010000001102221222211111211211112222121222122122211211222111121112111222122112121211111111111111111", "positions_angstrom": [[8.507, 7.704, 11.281], [7.163, 8.888, 16.098], [9.499, 7.618, 9.972], [8.092, 8.083, 7.704], [0.259, 3.093, 8.982], [7.631, 9.068, 11.133], [3.524, 4.917, 7.729], [3.116, 3.634, 6.784], [3.058, 0.702, 10.622], [4.098, 6.416, 5.237], [4.26, 6.203, 11.182], [0.769, 2.7, 5.808], [2.224, 0.048, 11.897], [2.774, 8.664, 6.207], [2.64, 6.227, 7.37], [7.71, 1.654, 9.57], [5.498, 5.743, 5.869], [0.756, 4.388, 9.742], [1.29, 6.825, 5.281], [4.812, 10.078, 5.801], [5.178, 9.698, 10.374], [4.785, 6.647, 12.688], [9.739, 2.351, 17.562], [5.099, 1.644, 9.207], [6.309, 0.128, 5.995], [5.06, 5.32, 7.376], [5.714, 8.006, 12.471], [5.66, 5.524, 13.419], [3.509, 4.556, 9.303], [6.863, 2.955, 7.438], [2.055, 2.389, 6.764], [6.047, 4.561, 10.008], [3.162, 10.372, 13.262], [10.346, 6.828, 7.622], [1.585, 2.335, 8.322], [8.13, 5.674, 8.716], [10.228, 2.063, 10.156], [8.691, 2.277, 10.707], [4.126, 3.606, 11.645], [6.619, 6.899, 5.813], [2.382, 1.177, 14.089], [1.527, 1.424, 12.604], [7.55, 6.369, 11.162], [3.594, 10.123, 8.236], [2.75, 7.057, 5.976], [3.555, 7.17, 13.578], [1.132, 5.094, 13.58], [8.385, 1.645, 12.094], [6.418, 1.572, 5.236], [9.166, 7.465, 5.381], [1.352, 0.543, 15.116], [3.431, 10.082, 6.63], [10.021, 4.987, 5.871], [7.791, 7.989, 6.096], [2.642, 0.963, 6.266], [6.151, 4.342, 5.262], [6.517, 0.387, 7.58], [10.651, 5.232, 14.838], [9.31, 7.61, 12.632], [4.263, 0.28, 9.573], [4.542, 4.7, 10.576], [9.66, 3.036, 7.791], [7.552, 5.106, 10.131], [9.029, 7.041, 8.543], [10.364, 6.546, 6.011], [6.956, 3.012, 5.805], [6.589, 1.735, 8.466], [8.534, 3.008, 5.409], [9.867, 3.431, 6.216], [6.026, 7.688, 15.798], [6.131, 9.409, 11.68], [7.341, 9.453, 5.543], [6.35, 7.357, 23.353], [8.742, 9.106, 21.346], [3.542, 0.356, 23.3], [6.02, 3.867, 17.979], [6.02, 2.107, 21.542], [10.159, 0.353, 21.831], [6.349, 0.357, 23.353], [3.492, 9.108, 21.343], [0.468, 7.074, 17.578], [8.339, 8.659, 15.097], [4.642, 3.969, 19.648], [3.238, 2.11, 19.156], [8.659, 3.355, 15.965], [7.493, 9.106, 22.93], [2.128, 3.868, 19.59], [8.566, 2.015, 19.196], [4.908, 7.357, 21.826], [4.511, 5.557, 17.528], [3.316, 9.173, 19.276], [7.202, 2.114, 17.613], [4.611, 9.158, 17.732], [6.02, 5.606, 21.541], [3.492, 2.108, 21.344], [1.1, 0.353, 23.356], [3.492, 5.61, 21.344], [3.453, 2.284, 14.431], [8.79, 3.857, 23.305], [8.598, 5.427, 19.334], [2.245, 5.604, 22.931], [6.349, 3.858, 23.355], [0.77, 9.105, 21.543], [7.402, 8.59, 17.736], [7.494, 5.606, 22.931], [2.245, 2.104, 22.931], [9.941, 3.796, 19.714], [7.494, 2.105, 22.931], [1.1, 3.854, 23.359], [3.54, 3.856, 23.299], [6.916, 5.987, 18.494], [4.632, 7.306, 19.66], [8.741, 2.108, 21.347], [5.592, 7.255, 17.797], [2.039, 2.385, 17.562], [3.541, 7.357, 23.302], [10.157, 7.354, 21.831], [4.908, 3.857, 21.827], [4.715, 0.403, 19.698], [2.104, 7.616, 18.846], [4.724, 2.175, 17.738], [3.231, 5.556, 19.197], [0.769, 5.604, 21.544], [8.351, 1.97, 14.813], [9.712, 5.459, 17.707], [9.662, 7.302, 19.616], [0.769, 2.105, 21.546], [5.898, 0.5, 17.922], [7.424, 3.732, 19.457], [1.862, 5.486, 17.66], [1.101, 7.354, 23.356], [2.246, 9.103, 22.93], [10.157, 3.854, 21.832], [6.835, 4.262, 16.207], [8.79, 7.357, 23.306], [8.791, 0.355, 23.304], [10.231, 8.99, 17.642], [8.92, 9.221, 19.139], [4.909, 0.358, 21.828], [0.749, 3.805, 17.99], [6.02, 9.107, 21.54], [9.928, 0.402, 19.668], [8.741, 5.608, 21.346], [6.01, 10.46, 12.854], [6.18, 2.507, 13.313], [0.766, 0.553, 17.244], [6.334, 10.292, 16.034], [0.483, 6.657, 15.634], [9.047, 4.99, 14.618], [7.637, 6.609, 14.093], [0.383, 3.953, 15.878], [2.238, 0.27, 19.008], [8.437, 3.906, 10.718], [3.353, 4.795, 15.052], [1.309, 6.816, 11.667], [7.455, 0.222, 19.205], [9.532, 10.395, 13.516], [1.262, 9.365, 11.608], [4.709, 9.173, 14.353], [2.104, 3.004, 11.043]]}, "run_times": ["melt and quench of 2 cells with the learned potential PET-MAD, 64 runs (160 atoms): 1,966 to 6,242 s each on 4 vCPUs (AMD EPYC, Intel Xeon).", "r²SCAN relaxation, 128 runs (160 atoms): 118 to 1,112 s each on 16 vCPUs (AMD EPYC, Intel Xeon).", "HSE06 single point, 4 runs (160 atoms): 519 to 1,405 s each on 16 vCPUs (AMD EPYC, Intel Xeon)."]}